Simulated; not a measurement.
{"formula": "K2NHS2O7", "space_group": "P2_1/c", "property": "relaxed structure and formation energy", "method": {"name": "r²SCAN", "program": "dft", "known_error": "On oxides and halides in our tests, it missed measured formation enthalpies by 0.07 eV per atom and volumes by 1% on average. Its competing phases and elements may have used any of our builds. Put on one zero, their energies agreed within 0.13 meV per atom in nine of ten, but about one magnetic run in fifty ended in another state."}, "notes": ["The hull is built from a list of measured and predicted phases of these elements, in the same method. Most of those were relaxed by a learned potential and then loosely by DFT, which in a few left the potential's cell as it was.", "A label such as K1 counts that element's sites, in the structure's order.", "Our list of phases has no other structure of this formula, so none was compared.", "The gap in r²SCAN is typically 20 to 30% too narrow, by our tests."], "structure": {"cell": {"a": 7.505, "b": 10.064, "c": 10.949, "beta": 109.78}, "sites": [["K", "4e", 0.0425, 0.2487, 0.0138], ["K", "4e", 0.3454, 0.5993, 0.8165], ["N", "4e", 0.3105, 0.0048, 0.8489], ["H", "4e", 0.3559, 0.5582, 0.4271], ["S", "4e", 0.0822, 0.5447, 0.2682], ["S", "4e", 0.4384, 0.242, 0.8717], ["O", "4e", 0.0277, 0.0161, 0.1477], ["O", "4e", 0.0186, 0.0291, 0.6475], ["O", "4e", 0.1124, 0.6859, 0.2536], ["O", "4e", 0.3007, 0.1324, 0.907], ["O", "4e", 0.3694, 0.6915, 0.5685], ["O", "4e", 0.3797, 0.2487, 0.2319], ["O", "4e", 0.3942, 0.1436, 0.437]], "relaxed_in": "r²SCAN", "before_relaxation": {"source": "a measured one from the Crystallography Open Database", "space_group": "P2_1/c", "cell": {"a": 7.483, "b": 10.04, "c": 11.009, "beta": 109.49}, "sites": [["K", "4e", 0.0452, 0.2475, 0.0152], ["K", "4e", 0.3468, 0.5933, 0.812], ["N", "4e", 0.3169, 0.0076, 0.8432], ["H", "4e", 0.348, 0.535, 0.41], ["S", "4e", 0.0903, 0.5442, 0.2663], ["S", "4e", 0.4435, 0.2448, 0.8763], ["O", "4e", 0.0179, 0.0183, 0.1489], ["O", "4e", 0.0233, 0.031, 0.6488], ["O", "4e", 0.1213, 0.6835, 0.2494], ["O", "4e", 0.3042, 0.1333, 0.9052], ["O", "4e", 0.3663, 0.6925, 0.5668], ["O", "4e", 0.3877, 0.2388, 0.239], ["O", "4e", 0.3991, 0.1447, 0.4445]]}}, "values": {"formation_energy_eV_per_atom": -1.423, "energy_above_hull_meV_per_atom": 170, "cohesive_energy_eV_per_atom": 4.09, "band_gap_eV": 6.2, "gap_is_direct": true, "least_direct_gap_eV": 6.2, "density_g_per_cm3": 2.3, "volume_Å3_per_atom": 14.97, "magnetic_order": "none", "dimensions_of_bonding": 3, "is_polar": false, "nearest_neighbours_Å": {"N–H": 1.03, "N–O": 1.45, "S–O": 1.45, "K–O": 2.71}, "neighbours": {"K1": "10 O at 2.71 to 3.28 Å", "K2": "8 O (7 at 2.72 to 2.97 and 1 at 3.43 Å) [1 more O at 3.65 Å]", "N": "1 H at 1.03 Å, 1 O at 1.45 Å and 1 S at 1.71 Å (O–N–S 107°)", "H": "1 N at 1.03 Å, facing 1 O at 2.02 Å (N–H···O 164°)", "S1": "3 O (1 at 1.45 and 2 at 1.46 Å) and 1 N at 1.71 Å", "S2": "4 O (2 at 1.45, 1 at 1.46 and 1 at 1.64 Å)", "O1, O3, O5 and O7": "1 S at 1.45 to 1.46 Å and 3 K (2 at 2.72 to 2.97 and 1 at 3.14 to 3.43 Å)", "O2": "1 S at 1.45 Å and 3 K (1 at 2.71, 1 at 2.97 and 1 at 3.28 Å)", "O4": "1 N at 1.45 Å, 1 S at 1.64 Å (N–O–S 111°) and 1 K at 2.83 Å", "O6": "1 S at 1.45 Å and 2 K at 2.76 and 2.83 Å"}, "shortest_distances_of_other_pairs_Å": {"K–S": 3.35, "K–N": 3.74}, "lowest_mixture_of_other_formulas": [{"formula": "KHSO4", "space_group": "Pbca", "share_of_atoms": 0.449, "formation_energy_eV_per_atom": -1.667, "structure_is_from": "the Materials Project"}, {"formula": "K2S2O7", "space_group": "C2/c", "share_of_atoms": 0.282, "formation_energy_eV_per_atom": -1.808, "structure_is_from": "the Materials Project"}, {"formula": "K3HS2O8", "space_group": "C2/c", "share_of_atoms": 0.179, "formation_energy_eV_per_atom": -1.857, "structure_is_from": "the Materials Project"}, {"formula": "N2", "space_group": "Pa-3", "share_of_atoms": 0.077, "formation_energy_eV_per_atom": -0.016, "structure_is_from": "the Materials Project"}, {"formula": "S", "share_of_atoms": 0.013}], "energy_above_that_mixture_meV_per_atom": 170}, "measured": ["Measured at an unlisted temperature: a = 7.483 Å, b = 10.040 Å, c = 11.009 Å and β = 109.49° (Journal of the Chemical Society. Dalton Transactions, Inorganic Chemistry, page 2199, 1980; COD 4031461). The relaxed volume is 0.2% smaller. In the measured cell, the relaxed fractional coordinates put every atom but H within 0.13 Å of its measured place, and every H within 0.30 Å. A measured place of H is often rough, above all where it was found with X-rays, which hardly see H and put it too near the atom that it is bonded to.", "Measured: volume 14.99 Å³/atom (diffraction)."], "notes_on_the_results": {"notes": ["DFT reaches this structure both by itself and after a learned potential has taken the relaxation's first steps. No distortion of lower symmetry was looked for, except any that an order of spins or orbitals brings, so the crystal may be unstable against one.", "The formation energy is relative to bcc K, N₂ molecules, H₂ molecules, orthorhombic S₈ and O₂ molecules.", "The relaxed crystal is itself among the listed phases, one from the Materials Project, and the Materials Project or the COD lists a sample in its space group.", "No moments survive from a start with parallel spins.", "The band gap is direct, at Γ."]}, "run_times": {"relaxation_and_ground_state": ["The learned potential PET-MAD, first guess at the structure, which DFT may not use (52 atoms): 16 s on 4 vCPUs (Intel Xeon).", "r²SCAN single point, 3 runs (52 atoms): from 15 s (12 k-points, spin-polarised) to 22 s (20 k-points, spin-polarised) on 16 vCPUs (AMD EPYC), summing to 57 s.", "r²SCAN relaxation, 2 runs (52 atoms): 34 s (12 k-points, 14 steps) and 40 s (20 k-points, 10 steps) on 16 vCPUs (AMD EPYC).", "r²SCAN single point with band energies, 2 runs (52 atoms, 20 k-points): 17 s (bands at 11 k-points) and 44 s (bands at 62 k-points) on 16 vCPUs (AMD EPYC).", "Together these used 52 vCPU-minutes."]}}